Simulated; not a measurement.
{"formula": "Ca3Cr2O8", "space_group": "C2", "property": "magnetic ordering temperature, exchange couplings and magnons", "method": {"name": "r²SCAN+U (U = 1 eV on Cr) fit to collinear orders' energies, with a classical Monte Carlo", "program": "The DFT code and UppASD 6.0.2", "known_error": "On oxides and fluorides with a U it was mostly too low, and came within a quarter of the measured ordering temperature for 7 of 9 in our first test but only 1 of 11 in a second, where it gave 0.1 to 2 times the measured one, and it was far too high for a ferromagnetic iodide."}, "notes": ["The couplings are from the energies of collinear orders, with the relaxed crystal held. 22 runs were made, in cells of up to 26 atoms. The k-meshes have 60 to 108 points.", "The Curie–Weiss temperature is much rougher than an ordering temperature, and can have the wrong sign where couplings compete.", "A coupling's neighbours are the number of such pairs that an atom of its first site has, on average.", "With the same couplings, quantum spins S would have mean-field and Curie–Weiss temperatures (S + 1)/S times as large as these classical ones.", "With a U the couplings and magnons may still be too strong. Classical spins order too low, which can hide that in the temperature.", "The remaining notes are on the crystal's structure and ground state.", "r²SCAN+U can choose the wrong magnetic order, or give one to a crystal that really has none.", "With a U, an order of the d orbitals can distort a crystal far more than it really does."], "structure": {"cell": {"a": 9.536, "b": 5.368, "c": 7.102, "beta": 116.85}, "sites": [["Ca", "2a", 0, 0, 0], ["Ca", "4c", 0.1988, 0.0576, 0.5973], ["Cr", "4c", 0.0971, 0.5557, 0.7893], ["O", "4c", 0.0063, 0.2774, 0.7061], ["O", "4c", 0.0418, 0.7818, 0.321], ["O", "4c", 0.1734, 0.6197, 0.0471], ["O", "4c", 0.2401, 0.5942, 0.7087]], "relaxed_in": "r²SCAN+U (U = 1 eV on Cr)", "starting_structure": "a guess, made by putting other elements into another crystal's structure, and relaxing or resizing it with learned potentials"}, "values": {"curie_temperature_K": 28, "mean_field_temperature_K": 47, "curie_weiss_temperature_K": 47, "model_keeps_the_order": true, "magnon_bandwidth_meV": 42, "spin_wave_stiffness_meV_Å2": 63, "exchange_stiffness_pJ_per_m": 0.31, "mean_spins_with_what_they_induce_μB": {"Cr": 1.0}, "chief_couplings": [{"pair": "Cr–Cr", "distance_Å": 3.67, "neighbours": 1, "J_meV": 6.14}, {"pair": "Cr–Cr", "distance_Å": 4.1, "neighbours": 2, "J_meV": 1.09}, {"pair": "Cr–Cr", "distance_Å": 4.17, "neighbours": 1, "J_meV": 0.85}, {"pair": "Cr–Cr", "distance_Å": 5.37, "neighbours": 2, "J_meV": 0.94}, {"pair": "Cr–Cr", "distance_Å": 5.47, "neighbours": 2, "J_meV": 0.32}, {"pair": "Cr–Cr", "distance_Å": 6.5, "neighbours": 2, "J_meV": -0.11}, {"pair": "Cr–Cr", "distance_Å": 6.58, "neighbours": 2, "J_meV": 0.05}, {"pair": "Cr–Cr", "distance_Å": 6.8, "neighbours": 2, "J_meV": 0.14}, {"pair": "Cr–Cr", "distance_Å": 7.06, "neighbours": 2, "J_meV": 0.1}]}, "ground_state": {"method": "r²SCAN+U", "program": "dft", "energy_above_hull_meV_per_atom": 52, "magnetic_order": "ferromagnetic"}, "notes_on_the_results": {"notes": ["They are fitted to E = −Σ J e·e over pairs of unit vectors, so a positive J favours parallel spins. There are 12 couplings, out to 7.1 Å, which take in those of longer bonds. Of the couplings, 3 are too small to tell from none, and taken as none. The fit has no separate term for 2 bonds within that reach. The fit misses the energies by 0.04 meV per spin, where those energies span 10 meV per spin.", "All of one atom's couplings add up to: Cr +12.0 meV.", "In the model this order is stable against every small turn, so no spiral, canting or other order lies lower.", "The magnons are from linear spin-wave theory without anisotropy. Their stiffness is the geometric mean of three principal values that run from 34 to 94 meV Å².", "The remaining notes are on the crystal's structure and ground state.", "The crystal's relaxation began in space group R-3m with 13 atoms in the primitive cell, and didn't keep that symmetry.", "In our tests on oxides of tetravalent or pentavalent Cr, so narrow a gap in r²SCAN with a U was typically a quarter of HSE06's. So it may be several times too narrow, though the only one that we could set against measurement was too wide."]}, "run_times": {"this_property": ["r²SCAN+U single point, 21 runs (spin-polarised): from 19 s (13 atoms, 108 k-points) to 83 s (26 atoms, 64 k-points) on 16 vCPUs (AMD EPYC), summing to 12 min.", "r²SCAN+U single point (13 atoms, 108 k-points, spin-polarised): 52 s on 4 vCPUs (AMD EPYC).", "UppASD, classical Heisenberg Monte Carlo temperature scan with the model's ground state and spin waves (2 spins and 16 couplings per cell, supercells of some thousands of spins): 15 s on 16 vCPUs (Intel Xeon).", "Together these used 3.4 vCPU-hours."]}}